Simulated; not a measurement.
{"formula": "CsLiLa2Se4", "space_group": "Cmcm", "property": "band gap", "method": {"name": "HSE06, without phonons or spin–orbit coupling, but for the values that name the coupling", "program": "dft", "known_error": "In our tests on 150 semiconductors to which it gave 1 to 4 eV, HSE06 missed the measured gap by 0.3 eV on average, and was up to about 1 eV too narrow in ionic ones."}, "notes": ["HSE06's band edges were sought on its k-mesh, at points where the ground state's bands lie at or near their edges, and where its own levels pointed to a narrower gap. So a place that symmetry doesn't fix is usually taken from those bands, and is only rough.", "Coordinates of k are in the reciprocal axes of the conventional cell."], "values": {"band_gap_eV": 2.43, "gap_type": "indirect", "valence_top_at": "near k = (0, 1, 0.39)", "conduction_bottom_at": "zone-boundary point k = (0, 1, 0)", "least_direct_gap_eV": 2.48, "least_direct_gap_at": "near k = (0, 1, 0.33)", "band_gap_with_spin_orbit_eV": 2.41}, "structure": {"cell": {"a": 4.414, "b": 14.864, "c": 15.086}, "sites": [["Cs", "4c", 0, 0.106, 0.25], ["Li", "4c", 0, 0.831, 0.25], ["La", "8f", 0, 0.3662, 0.0595], ["Se", "4a", 0, 0, 0], ["Se", "4c", 0, 0.4167, 0.25], ["Se", "8f", 0, 0.2596, 0.608]], "relaxed_in": "r²SCAN+rVV10", "starting_structure": "a calculated one from the Alexandria database"}, "ground_state": {"method": "r²SCAN+rVV10", "program": "dft", "energy_above_hull_meV_per_atom": 0, "band_gap_eV": 2.01, "magnetic_order": "none"}, "notes_on_the_results": {"notes": ["At their nearest, the two edges' k-points lie 0.16 Å⁻¹ apart.", "The gap with spin–orbit coupling is HSE06's, less the 0.02 eV that the coupling takes from the gap in r²SCAN on this structure."]}, "run_times": {"this_property": ["HSE06 single point with band energies (16 atoms, 24 k-points, bands at 5 k-points): 40 s on 32 vCPUs (Intel Xeon).", "r²SCAN single point, 2 runs (16 atoms): 21 s (24 k-points) and 43 s (80 k-points) on 4 vCPUs (Intel Xeon).", "r²SCAN single point with band energies (16 atoms, 24 k-points, bands at 60 k-points): 19 s on 16 vCPUs (Intel Xeon).", "r²SCAN single point with band energies, 2 runs (16 atoms, 24 k-points): 33 s (bands at 9 k-points) and 43 s (bands at 20 k-points) on 4 vCPUs (Intel Xeon).", "r²SCAN+SOC single point with band energies (16 atoms, 24 k-points, with a search for the band edges over many further k-points): 45 s on 16 vCPUs (Intel Xeon).", "Together these used 48 vCPU-minutes.", "Of these, the runs added for a study of the band edges with spin–orbit coupling (methods run: r²SCAN, r²SCAN+SOC) used 26 vCPU-minutes.", "A calculation may also rest on runs that weren't added for it."]}}